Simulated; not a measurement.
{"formula": "MoTe2", "space_group": "P-6m2", "property": "point defect", "of": {"defect": "Mo vacancy", "site": ["Mo", "2g", 0, 0, 0.2523]}, "method": {"name": "HSE06 supercell at one k-point, with the atoms held where r²SCAN+rVV10 left them after a search in PBEsol, and corrected for its size", "program": "VASP 6.6.1, with our DFT code for the band gap and the permittivities, and pydefect 0.10.1 for the correction"}, "notes": ["Charges from +2 to −4 were calculated, in a supercell of 108 atoms whose images lie 10.6 Å apart. There, at one mean-value k-point, away from Γ, VASP relaxed 45 defect structures with PBEsol, and then, with r²SCAN+rVV10, the best at each charge that the defect held. A relaxation stops, often at its first step in the second functional, once it is predicted to gain under 4 meV more in the first or 8 meV in the second, and that gain is counted. One that runs out of steps may have up to 50 meV left. The size correction (after Kumagai and Oba) uses a static permittivity taken as 8 to 20 by axis. In our DFT code's perturbation theory with r²SCAN a polar vibration is too near zero in frequency to fix the permittivity, and that vibration is taken as real and very soft. Of three sites it is on the one that is lowest at a charge of −4, by 0.07 and 0.11 eV in PBEsol. Its other charges were started only there, and on another site its levels may differ.", "The remaining notes are on the crystal's structure and ground state.", "Without spin–orbit coupling, a narrow gap in r²SCAN+rVV10 of a compound of Sb, Te, Hg or Tl can be too wide as well as too narrow."], "caution": "Some of these results are doubtful; see the notes after them.", "values": {"stable_charges": null, "transition_levels": null}, "structure": {"cell": {"a": 3.547, "c": 28.715}, "sites": [["Mo", "1a", 0, 0, 0], ["Mo", "1d", "1/3", "2/3", 0.5], ["Mo", "2g", 0, 0, 0.2523], ["Te", "2g", 0, 0, 0.4376], ["Te", "2h", "1/3", "2/3", 0.0624], ["Te", "2i", "2/3", "1/3", 0.1899], ["Te", "2i", "2/3", "1/3", 0.3147]], "relaxed_in": "r²SCAN+rVV10", "starting_structure": "a calculated one from the Open Quantum Materials Database"}, "ground_state": {"method": "r²SCAN+rVV10", "program": "our DFT code", "energy_above_hull_meV_per_atom": 8, "magnetic_order": "none"}, "notes_on_the_results": {"notes": ["VASP then ran HSE06 on five of the defect's structures and on the perfect cell, with the atoms held. Those are the states that were stable in r²SCAN or might become so, and the hybrid hasn't tested any other charge. The valence-band top is the perfect cell's highest level, moved by r²SCAN's step from its k-point to the true top, and the gap of 1.3 eV is HSE06's by our DFT code. These values leave out spin–orbit coupling, which narrows the ground state's gap by 0.02 eV.", "Its levels in HSE06 aren't settled, since not every run finished soundly.", "Counting from the valence-band top, the study from r²SCAN+rVV10's energies, in the same gap, has (+2/0) at 0.45 eV; (0/−1) at 0.70 eV; (−1/−2) at 0.92 eV.", "These further numbers aren't settled. By HSE06's own states, at +1, 0, −1 and −2, (+1/0) lies 0.22 eV above the valence-band top, (0/−1) lies 0.50 eV below the conduction-band bottom and (−1/−2) lies 0.07 eV below the conduction-band bottom.", "The remaining notes are on the crystal's structure and ground state.", "The crystal lies 8 meV per atom above another structure of this formula, a measured one (COD 9009147) in space group P6_3/mmc."], "on_the_method": {"known_error": "This sort of defect wasn't checked systematically, but donors' levels deeper than 0.1 eV were 0.3 eV from measured ones on average, and anion vacancies' 0.5 eV."}}, "run_times": {"this_property": ["Our DFT code, r²SCAN single point, 2 runs (12 atoms): 7 s (49 k-points) and 28 s (242 k-points) on 4 vCPUs (AMD EPYC).", "Our DFT code, r²SCAN single point with band energies, 3 runs (12 atoms, 49 k-points): from 10 s (bands at 14 k-points) to 16 s (bands at 39 k-points) on 4 vCPUs (AMD EPYC), summing to 38 s.", "Our DFT code, HSE06 single point with band energies (12 atoms, 64 k-points, bands at 2 k-points): 2.1 min on 16 vCPUs (Intel Xeon).", "Our DFT code, r²SCAN single point with band energies (12 atoms, 64 k-points, bands at 4 k-points): 16 s on 4 vCPUs (Intel Xeon).", "Our DFT code, r²SCAN DFPT Γ-point phonons, permittivity and Born charges with their ground state (12 atoms, 162 k-points, further k-points of its own for the field's response): 2.2 min on 16 vCPUs (Intel Xeon).", "pydefect, finite-size charge corrections, 40 runs: 2 to 4 s each on 4 vCPUs, summing to 1.8 min.", "Its runs, timed or not, include those on the perfect crystal, and the semilocal search for the defect's structures."]}}